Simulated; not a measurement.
{"formula": "MnFeSb", "space_group": "Pnma", "property": "magnetocrystalline anisotropy and orbital moments", "method": {"name": "r²SCAN with spin–orbit coupling, in the projected form, by second variation, summed by tetrahedra, without the spins' canting", "program": "dft", "known_error": "On 20 ferromagnetic metals in our tests, given their measured structures and orders, it had the measured easy direction for 16 and the anisotropy constant within a factor of two for 10, but another order can reverse its sign. r²SCAN has no unique form for spins that can tilt. On 60 random magnets with small cells, in the DFT code but with smearing, older PAW data and coarser k-meshes, the spin–orbit part in its multicollinear form, which we trust less, differed from the projected form's by a median of 21%, and had the other sign for 6."}, "notes": ["These values belong to the calculated collinear order, which may well not be the real one, and another order would have others.", "The anisotropy field is 2K/M, the magnetic hardness is √(K/μ₀M²), and the bound on the energy product is for a coercivity as large as that field.", "The anisotropy is for 0 K, and includes the dipolar energy. We haven't tested the orbital moments against measurements.", "The remaining notes are on the crystal's structure and ground state.", "r²SCAN puts the magnetic metals Cr, Fe and Co too low in energy beside many of their compounds, so one that has been made can seem unstable, most of all where that element is among its competing phases.", "A non-collinear magnetic order, of which none was calculated, may be lower.", "r²SCAN can give a metal moments that are too large, or that the real one lacks, and can choose the wrong order.", "r²SCAN's large moments on Mn made several metals' volumes over 5% too large in our tests."], "caution": "The crystal's structure or ground state is in some doubt; see the notes after the results.", "structure": {"cell": {"a": 8.297, "b": 3.904, "c": 6.585}, "sites": [["Mn", "4c", 0.1057, 0.25, 0.1873], ["Fe", "4c", 0.4094, 0.25, 0.0026], ["Sb", "4c", 0.1475, 0.25, 0.7719]], "relaxed_in": "r²SCAN", "starting_structure": "a calculated one from the Alexandria database"}, "values": {"anisotropy_constant_MJ_per_m3": 0.81, "anisotropy_energy_meV_per_magnetic_atom": 0.13, "easy_axis": "b", "hard_axis": "[1 0 0.72]", "direction_is_clear_of_the_k_point_error": true, "anisotropy_field_T": 2.3, "magnetic_hardness_parameter": 1.15, "bound_on_the_energy_product_kJ_per_m3": 153, "spin_magnetisation_T": 0.88, "orbital_moments_μB": {"spins along b": {"Mn": 0.026, "Fe": 0.071, "Sb": 0.006}, "spins along [−0.46 0 1]": {"Mn": 0.023, "Fe": 0.067, "Sb": 0.007}}}, "ground_state": {"method": "r²SCAN", "program": "dft", "energy_above_hull_meV_per_atom": 119, "magnetic_order": "ferrimagnetic"}, "notes_on_the_results": {"notes": ["In the calculated order, spins are parallel out to 2.46 Å, and opposed in half of the Fe–Mn pairs at 2.61 Å and in half at 2.80 Å. The real crystal's pattern can be another.", "Spin–orbit coupling is added to the collinear state by second variation. In r²SCAN the spin moments within atomic spheres are Mn 4.00 and 3.89; Fe 2.55 and −2.58; Sb −0.06 μB. The magnetic atoms are taken to be those of Mn and Fe.", "The easiest direction is b. Spins along [−0.46 0 1] cost 0.135 meV per magnetic atom more, and along [1 0 0.72], the hardest, 0.191. The barrier between the first two is K = 0.81 MJ/m³, to within about 0.02 from the k-points and how they are summed. The order has less symmetry than the crystal, and these directions are for one of its domains.", "In meV per magnetic atom, the energy along [−0.46 0 1] less that along b is made of +0.096 from spin–orbit coupling in second variation with smearing, +0.001 from removing the smearing and +0.037 from the dipolar fields between the atoms (without a sample's shape). Half the change in each element's spin–orbit energy is Mn +0.019, Fe +0.012, Sb +0.063. That splits what two elements cause together equally between them, and would add up to the first part if second order were exact.", "Orbital moments are means over a site's atoms, projected on orthogonalised (Löwdin) atomic orbitals, in second variation, and positive where parallel to the atom's spin.", "The dipolar part is summed over the spin density of the run without spin–orbit coupling. It leaves out each atom's field on itself, taking an atom to be all the points that lie nearest to it. With touching spheres as the atoms, it would be +0.038 meV per magnetic atom, in place of +0.037.", "In its projected form, r²SCAN sees the spin density only along the direction that is being tested, so a tilt of the spins away from that direction has no exchange field. Symmetry lets the spins cant when they lie along some of these directions. The projected form leaves out the energy of that canting, which can exceed the whole anisotropy, and reverse its sign.", "The finest k-mesh has 1,600 points. The directions' energies are summed on it by tetrahedra, which have no smearing but converge more slowly with the k-mesh. The density, the spin and orbital moments and the elements' shares have a Gaussian smearing of 0.1 eV. The PAW data and the cutoff, of 561 eV, are the defaults of the DFT code.", "The remaining notes are on the crystal's structure and ground state.", "In its magnetic order, a distortion shifts atoms by up to 0.03 Å, which is averaged out in the structure that is given."]}, "run_times": {"this_property": ["r²SCAN single point (12 atoms, 200 k-points, spin-polarised): 38 s on 8 vCPUs (Intel Xeon).", "NumPy and SciPy, dipolar sum over the spin density: 7 s on 8 vCPUs (Intel Xeon).", "r²SCAN single point with force-theorem magnetic anisotropy, continued from the converged state (12 atoms, 200 k-points, 1,600-point k-mesh for the non-self-consistent bands, spin-polarised): 5.9 min on 8 vCPUs (Intel Xeon).", "Together these used 53 vCPU-minutes."]}}